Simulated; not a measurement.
{"formula": "Eu(NO3)3", "space_group": "P2_1/c", "property": "electric field gradients and quadrupole couplings", "method": {"name": "r²SCAN+rVV10", "program": "dft", "known_error": "In our tests on 74 crystals, none a known magnet or with a U, 83 quadrupole couplings lay typically 10% from the measured ones, but small ones can be far off, and in four salts with nearly degenerate d orbitals Fe's Mössbauer splittings were mostly 1.6 to 3 times too large."}, "notes": ["The gradients are for atoms at rest. Vzz is the tensor's principal value of largest size. A coupling is the size of eQVzz/h, for the isotope's tabulated quadrupole moment Q (Stone, IAEA, INDC(NDS)-0833, 2021). A site's number counts its element's sites in the structure's order.", "Spin–orbit coupling is left out, which can move the gradients at and beside Eu. In our tests it moved some heavy elements' by next to nothing, and Bi's in Bi₂Se₃ by over half.", "The gradients are those of the magnetic state, whose order, uneven filling of the orbitals or slight distortion can give a site a gradient or an asymmetry that the structure's symmetry forbids. Where it makes a site's atoms differ, the largest is given. An NQR line leaves out the hyperfine field of that order, which would split it.", "The remaining notes are on the crystal's structure and ground state.", "r²SCAN puts Eu's filled 4f levels too high, which narrows the gap of a compound of divalent Eu or closes it, and its volume can be 5% too small. It also binds trivalent Eu too weakly, by about 0.6 eV for each Eu atom beyond its usual error, in our test against measurement.", "Beside the open 4f shell of trivalent Ce, Eu or Yb, the gap in r²SCAN+rVV10 usually opens at the 4f levels, and was 4 to 8 times too narrow in our tests on five oxides.", "r²SCAN+rVV10 can choose the wrong magnetic order, or give one to a crystal that really has none."], "caution": "Some of these results are doubtful; see the notes after them.", "structure": {"cell": {"a": 10.928, "b": 6.226, "c": 9.785, "beta": 93.58}, "sites": [["Eu", "4e", 0.2403, 0.179, 0.2119], ["N", "4e", 0.0054, 0.1171, 0.6668], ["N", "4e", 0.2915, 0.7267, 0.1933], ["N", "4e", 0.3835, 0.2121, 0.9687], ["O", "4e", 0.0438, 0.2463, 0.581], ["O", "4e", 0.0767, 0.0712, 0.7694], ["O", "4e", 0.098, 0.5385, 0.8485], ["O", "4e", 0.2207, 0.6841, 0.6044], ["O", "4e", 0.2652, 0.2244, 0.9589], ["O", "4e", 0.3179, 0.5332, 0.1837], ["O", "4e", 0.3368, 0.6636, 0.7908], ["O", "4e", 0.4328, 0.1536, 0.0794], ["O", "4e", 0.439, 0.2392, 0.3676]], "relaxed_in": "r²SCAN+rVV10", "starting_structure": "a calculated one from the Materials Project"}, "values": {"sites": {"Eu": {"Vzz_1e21_V_per_m2": null}, "N1": {"Vzz_1e21_V_per_m2": -0.51, "asymmetry": 0.73, "Vzz_axis": "at 86° to its shortest bond (to O)", "isotope": "14N", "quadrupole_coupling_size_MHz": 0.25, "highest_NQR_line_MHz": 0.234}, "N2": {"Vzz_1e21_V_per_m2": 0.6, "asymmetry": 0.77, "Vzz_axis": "at 13° to its shortest bond (to O)", "isotope": "14N", "quadrupole_coupling_size_MHz": 0.298, "highest_NQR_line_MHz": 0.281}, "N3": {"Vzz_1e21_V_per_m2": 0.82, "asymmetry": 0.44, "Vzz_axis": "towards a neighbouring O", "isotope": "14N", "quadrupole_coupling_size_MHz": 0.407, "highest_NQR_line_MHz": 0.35}, "O1": {"Vzz_1e21_V_per_m2": 20.5, "asymmetry": 0.62, "isotope": "17O", "quadrupole_coupling_size_MHz": 12.7, "highest_NQR_line_MHz": 3.58}, "O2": {"Vzz_1e21_V_per_m2": 20.8, "asymmetry": 0.54, "isotope": "17O", "quadrupole_coupling_size_MHz": 12.9, "highest_NQR_line_MHz": 3.67}, "O3": {"Vzz_1e21_V_per_m2": 20.5, "asymmetry": 0.8, "isotope": "17O", "quadrupole_coupling_size_MHz": 12.7, "highest_NQR_line_MHz": 3.47}, "O4": {"Vzz_1e21_V_per_m2": 21.0, "asymmetry": 0.74, "isotope": "17O", "quadrupole_coupling_size_MHz": 13.0, "highest_NQR_line_MHz": 3.58}, "O5": {"Vzz_1e21_V_per_m2": 21.3, "asymmetry": 0.3, "isotope": "17O", "quadrupole_coupling_size_MHz": 13.2, "highest_NQR_line_MHz": 3.88}, "O6": {"Vzz_1e21_V_per_m2": 21.6, "asymmetry": 0.8, "isotope": "17O", "quadrupole_coupling_size_MHz": 13.4, "highest_NQR_line_MHz": 3.66}, "O7": {"Vzz_1e21_V_per_m2": 20.7, "asymmetry": 0.76, "isotope": "17O", "quadrupole_coupling_size_MHz": 12.8, "highest_NQR_line_MHz": 3.53}, "O8": {"Vzz_1e21_V_per_m2": 20.0, "asymmetry": 0.8, "isotope": "17O", "quadrupole_coupling_size_MHz": 12.4, "highest_NQR_line_MHz": 3.38}, "O9": {"Vzz_1e21_V_per_m2": 19.6, "asymmetry": 0.8, "isotope": "17O", "quadrupole_coupling_size_MHz": 12.1, "highest_NQR_line_MHz": 3.31}}}, "ground_state": {"method": "r²SCAN+rVV10", "program": "dft", "energy_above_hull_meV_per_atom": 0, "magnetic_order": "ferromagnetic", "kind_of_order_is_decided_in_this_method": false}, "notes_on_the_results": {"notes": ["In 10²¹ V/m², Vzz comes out as −10.8 (asymmetry 0.73) at Eu. That isn't given as a value, since the f shell isn't half full, and this calculation can't be relied on for which of its orbitals are filled.", "By Löwdin's projections, N1's p orbital along the axis of Vzz holds 1.15 electrons, and the two across it 0.98 each on average; N2's p orbital along the axis of Vzz holds 0.99 electrons, and the two across it 1.06 each on average; N3's p orbital along the axis of Vzz holds 0.98 electrons, and the two across it 1.07 each on average. These counts move charge from anions to cations, so they compare only between sites with like neighbours, and to about 0.03 electron. In our tests an imbalance of under 0.2 electron followed the gradient poorly.", "Where the asymmetry is near 1, Vzz's sign and axis say little.", "The remaining notes are on the crystal's structure and ground state.", "Its Eu has a moment of about 6 μB, which marks it as trivalent, or nearly so. The real trivalent ion has no moment in its ground state, since its orbital moment, which is left out here, cancels its spin. r²SCAN+rVV10 also puts its one empty majority-spin 4f level at or just above the Fermi level, which closes any real gap or makes it far too narrow.", "The magnetic order is undecided, since the lowest states are too close to rank with confidence."]}, "run_times": {"this_property": ["r²SCAN+rVV10 single point with electric field gradients (52 atoms, 64 k-points, spin-polarised): 2.3 min on 16 vCPUs (AMD EPYC).", "r²SCAN+rVV10 single point (52 atoms, 64 k-points, spin-polarised): 3.3 min on 16 vCPUs (AMD EPYC).", "Together these used 89 vCPU-minutes."]}}